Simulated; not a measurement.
{"material": "amorphous WO₃", "defect": "interstitial Cu", "method": "These results are calculated by density functional theory, in the hybrid HSE06 unless a key names another functional. The film is modelled by 6 periodic cells, with no surface, which were chosen from 7 for a low energy and a wide gap. First the learned potential PET-MAD-S 1.6 quenched them from the melt at about 70 K/ps, with springs to keep hot anions from pairing. r²SCAN then aged each by keeping whichever of over 100 local disturbances lowered it, and r²SCAN+rVV10 relaxed it to zero stress. Plain r²SCAN then relaxed its atoms once more. Each site is a random hollow of a cell. The film only relaxes about the defect, and isn't melted or annealed with it, so an impurity that was there during growth may be bonded otherwise. The search can move the defect by a bond or more, and to another place at each charge. Our plane-wave PAW DFT code relaxed each charge at fixed volume and spin, first in r²SCAN (500 eV) from distorted starts and from the neighbouring charges' structures, and then in HSE06 (450 eV) from the best of those, at Γ. Spin–orbit coupling and zero-point motion are left out. Charged cells have Kumagai and Oba's correction, and vertical levels that of Gake et al., both in our own code, with the film's dielectric constants from perturbation theory in r²SCAN, at Γ in one to three of its cells.", "known_error": "In our tests, mostly on vacancies, H and main-group guests in oxides and nitrides, a site's thermodynamic level in HSE06 moved by 0.05 eV in VASP at the same structures (root mean square), by 0.2 in a cell four times as large, and by 0.2 with 60% more starts, which moved a mean of six sites by 0.1. Most hardly moved, and a few by 1 eV or more. Those starts moved HSE06's vertical levels by 0.4 eV, and formation energies in both HSE06 and r²SCAN by 0.2, apart from two sites in Si₃N₄. Where we compared them, HSE06's gaps of such cells lay from about 1.5 eV under measured ones (SiO₂ and AlN) to about 1 over (Nb₂O₅), so whether a level near an edge is in a real film's gap isn't settled.", "check_against_measurements": "In HSE06, eleven vertical levels in amorphous oxides were 0.9 eV from measured absorption, photoemission and detrapping energies (root mean square), which misses our bar of 0.6, though an absorption also has the attraction that these leave out. The error in a change was 1.2 eV, against 2.1 for predicting none. HSE06's thermodynamic levels in two silicate glasses failed against redox potentials in melts: under 80% of pairs were in order, and changes were worse than predicting none. A melt compensates each charge and these cells don't, and the errors follow the defect's charge, by about 1 eV for each unit.", "definitions": "A level is the Fermi level at which two relaxed charges are equal in energy, whatever barrier lies between them. A vertical level keeps the atoms of its first charge, and has no attraction between electron and hole. Each method's edges are its own highest filled and lowest empty levels of the same cell with nothing added. They can be tail states, and they and the film's own traps can lie on the miscoordinated atoms that a fast quench leaves. U is the level at which a charge gains an electron less that at which it loses one. It is given only at sites where every carrier is on or beside the defect, and the spin on the Cu changes in both steps with no bond between anions made or broken, so its mean needn't be the difference of the mean levels. A carrier counts as spread if under about half of it lies in a sphere of 15 atoms' volume. So small a cell can't hold a shallow, hydrogen-like state. A state with no unpaired electron is spin-restricted. Each method has its own state of each charge, which is the lowest that it found, except that one with a spread carrier has to be 0.7 eV lower to count, and one with a carrier trapped elsewhere 0.5 eV. Charges that weren't tried can be lower, as the film itself can trap further carriers. A bond is any contact within 0.45 Å of the covalent radii's sum that no third atom bridges at over 80°. Formation energies have the Fermi level at the method's own valence edge, and exchange atoms with fcc Cu. They leave out what the glass itself gained, where undoing the defect shows a gain. If the Cu held all the change, its formal valence would be the charge. An atom's spin or share is that in its Voronoi cell.", "charges_tried": ["+3", "+2", "+1", "0", "−1"], "site": "3 of 6", "place_angstrom": [9.8, 4.42, 9.8], "the_host_cells_atoms_by_number_of_bonds_in_r2scan": {"O": {"1": 17, "2": 60, "3": 4}, "W": {"5": 13, "6": 14}}, "structure_before_relaxing_made_from_the_r2scan_host": {"lattice_angstrom": [[13.076, 2.743, 0.456], [2.852, 10.944, 2.184], [0.395, 2.059, 14.539]], "positions_angstrom": {"O1": [8.55, 12.13, 15.22], "O2": [10.51, 5.98, 4.17], "O3": [5.85, 3.83, 6.12], "O4": [2.91, 10.72, 3.11], "O5": [12.76, 9.62, 3.88], "O6": [4.72, 9.64, 12.73], "O7": [7.08, 9.39, 11.33], "O8": [12.87, 6.83, 3.3], "O9": [10.05, 4.89, 6.62], "O10": [13.39, 7.77, 11.85], "O11": [3.62, 7.99, 7.64], "O12": [4.78, 4.95, 12.53], "O13": [14.14, 7.93, 5.31], "O14": [7.73, 2.81, 4.44], "O15": [4.32, 8.75, 2.22], "O16": [5.36, 11.27, 7.78], "O17": [4.28, 4.92, 7.91], "O18": [10.1, 7.51, 7.58], "O19": [7.68, 4.61, 8.01], "O20": [5.98, 8.4, 14.82], "O21": [10.49, 11.22, 4.57], "O22": [10.87, 10.92, 14.27], "O23": [13.02, 7.49, 15.55], "O24": [7.53, 10.27, 8.55], "O25": [6.2, 11.68, 1.29], "O26": [10.71, 8.49, 5.16], "O27": [15.04, 8.64, 7.47], "O28": [14.76, 5.8, 6.96], "O29": [2.77, 11.97, 0.78], "O30": [8.43, 6.86, 5.55], "O31": [8.42, 12.11, 6.99], "O32": [10.35, 10.4, 7.93], "O33": [9.4, 5.57, 13.91], "O34": [11.16, 7.65, 13.64], "O35": [6.84, 6.98, 10.2], "O36": [11.23, 9.99, 1.83], "O37": [4.05, 6.64, 10.38], "O38": [4.61, 10.13, 0.04], "O39": [5.66, 3.57, 2.86], "O40": [11.34, 9.56, 16.38], "O41": [10.44, 7.19, 16.1], "O42": [0.83, 9.67, 4.92], "O43": [7.0, 10.67, 13.68], "O44": [9.21, 9.17, 3.04], "O45": [5.45, 9.0, 9.21], "O46": [8.83, 9.38, 15.59], "O47": [13.3, 12.42, 14.07], "O48": [3.81, 6.3, 5.14], "O49": [15.44, 7.12, 3.03], "O50": [1.76, 12.27, 4.91], "O51": [2.87, 2.23, 1.25], "O52": [5.73, 6.54, 6.66], "O53": [5.84, 4.56, 9.98], "O54": [6.24, 2.3, 8.39], "O55": [7.56, 7.81, 7.87], "O56": [4.88, 6.03, 2.67], "O57": [3.48, 8.89, 4.68], "O58": [11.6, 9.11, 10.33], "O59": [13.94, 6.94, 9.09], "O60": [14.42, 9.64, 10.0], "O61": [1.92, 9.33, 0.82], "O62": [5.92, 7.24, 12.45], "O63": [7.08, 13.35, 13.02], "O64": [12.45, 8.51, 8.16], "O65": [5.74, 9.25, 6.57], "O66": [8.31, 8.07, 13.43], "O67": [9.14, 8.62, 9.79], "O68": [13.09, 9.58, 13.94], "O69": [2.41, 6.97, 3.1], "O70": [7.97, 9.53, 5.87], "O71": [7.37, 4.7, 1.19], "O72": [2.16, 5.14, 13.46], "O73": [14.06, 10.79, 16.21], "O74": [3.77, 3.1, 4.56], "O75": [3.19, 10.45, 9.34], "O76": [5.96, 7.81, 4.36], "O77": [6.43, 11.79, 5.38], "O78": [2.98, 10.42, 6.64], "O79": [14.33, 4.87, 4.31], "O80": [12.19, 6.49, 6.43], "O81": [4.96, 5.92, 14.9], "W82": [13.32, 8.36, 10.1], "W83": [6.05, 2.9, 4.58], "W84": [6.25, 8.97, 13.02], "W85": [6.11, 3.97, 8.11], "W86": [6.86, 12.35, 14.35], "W87": [5.43, 5.96, 11.06], "W88": [10.3, 6.44, 6.01], "W89": [4.3, 7.65, 3.67], "W90": [3.29, 2.5, -0.5], "W91": [7.25, 8.71, 9.65], "W92": [13.79, 7.16, 7.08], "W93": [2.29, 10.52, 4.94], "W94": [5.59, 4.89, 1.45], "W95": [12.93, 7.74, 13.76], "W96": [9.77, 10.81, 15.77], "W97": [3.7, 6.34, 6.94], "W98": [1.13, 5.73, 3.07], "W99": [10.63, 8.91, 8.68], "W100": [15.82, 5.36, 3.66], "W101": [10.87, 9.71, 3.89], "W102": [6.96, 7.74, 6.19], "W103": [11.5, 5.9, 2.62], "W104": [9.32, 7.13, 14.56], "W105": [7.03, 10.77, 6.8], "W106": [12.69, 11.17, 15.01], "W107": [3.22, 10.26, 1.34], "W108": [4.17, 9.89, 8.09], "Cu109": [9.8, 4.42, 9.8]}}, "gap_in_hse06_ev": 3.6, "gap_in_r2scan_ev": 2.44, "levels": [{"charges": "+3/+2", "above_valence_edge_in_hse06_ev": 0.65, "below_conduction_edge_in_hse06_ev": 2.95, "above_valence_edge_in_r2scan_ev": 0.41}, {"charges": "+2/+1", "above_valence_edge_in_hse06_ev": 2.34, "below_conduction_edge_in_hse06_ev": 1.26, "above_valence_edge_in_r2scan_ev": 1.28}, {"charges": "+1/0", "above_valence_edge_in_hse06_ev": 3.06, "below_conduction_edge_in_hse06_ev": 0.54, "above_valence_edge_in_r2scan_ev": 2.22, "notes_on_hse06": ["Here a carrier lies mainly on the film's atoms beyond the defect's first neighbours at charge 0, in a trap that the film has anyway or that the defect made."]}, {"charges": "0/−1", "above_valence_edge_in_hse06_ev": 3.42, "below_conduction_edge_in_hse06_ev": 0.18, "above_valence_edge_in_r2scan_ev": 2.53, "notes_on_hse06": ["Here a carrier lies mainly on the film's atoms beyond the defect's first neighbours at charge 0 and −1, in a trap that the film has anyway or that the defect made."]}], "vertical_levels": [{"from_charge": "+3", "to_charge": "+2", "above_valence_edge_in_hse06_ev": 2.24, "below_conduction_edge_in_hse06_ev": 1.35}, {"from_charge": "+2", "to_charge": "+1", "above_valence_edge_in_hse06_ev": 3.14, "below_conduction_edge_in_hse06_ev": 0.46}, {"from_charge": "+1", "to_charge": "+2", "above_valence_edge_in_hse06_ev": 1.4, "below_conduction_edge_in_hse06_ev": 2.2}], "u_by_charge_in_hse06_ev": {"+2": 1.69}, "states_in_hse06": [{"charge": "+3", "unpaired_electrons": 0, "carriers": "on or beside the defect", "lowest_of_the_charges_tried_at_fermi_levels": "below 0.65 eV", "formation_energy_in_r2scan_ev": -4.13, "correction_included_in_hse06_ev": 0.74, "bonds_of_the_added_Cu": "O at 1.80, O at 1.81, O at 1.82, O at 1.89 Å", "other_minima": [{"uncorrected_energy_over_this_in_hse06_ev": 0.3, "unpaired_electrons": 2}], "unpaired_electrons_tried_in_either_method": [0, 2], "starts": {"HSE06": 2, "r²SCAN": 18}, "largest_force_ev_per_angstrom": 0.014, "relaxed_positions_of_atoms_that_moved_over_0.15_angstrom": {"O3": [6.2, 3.71, 6.29], "O4": [2.74, 10.65, 3.04], "O6": [4.69, 9.89, 12.55], "O7": [7.0, 9.45, 11.2], "O9": [9.65, 4.98, 6.37], "O13": [14.08, 7.86, 5.47], "O14": [7.8, 3.54, 4.58], "O15": [4.14, 8.69, 2.11], "O17": [4.45, 4.84, 7.91], "O19": [7.74, 4.38, 8.06], "O20": [5.91, 8.48, 14.69], "O22": [11.01, 11.0, 14.28], "O24": [7.62, 10.39, 8.48], "O25": [6.34, 11.7, 1.44], "O27": [15.2, 8.42, 7.55], "O28": [14.63, 5.66, 7.09], "O30": [8.38, 6.96, 5.45], "O31": [8.77, 12.19, 6.81], "O33": [9.34, 5.7, 13.76], "O38": [4.63, 10.26, 0.14], "O39": [5.78, 3.46, 2.74], "O46": [9.06, 9.36, 15.39], "O47": [13.47, 12.4, 14.15], "O49": [15.58, 7.2, 3.2], "O51": [2.91, 2.3, 1.39], "O53": [5.98, 4.54, 10.17], "O54": [5.84, 2.27, 8.6], "O61": [1.86, 9.38, 0.64], "O62": [5.74, 7.4, 12.42], "O63": [7.07, 13.46, 13.16], "O64": [12.43, 8.36, 8.23], "O66": [8.25, 8.1, 13.27], "O71": [7.38, 4.82, 1.09], "O74": [4.12, 3.28, 4.7], "O77": [6.66, 11.97, 5.5], "O79": [14.61, 5.01, 4.44], "W83": [6.05, 2.97, 4.44], "W84": [6.21, 9.23, 12.79], "W85": [6.02, 3.93, 8.43], "W87": [5.41, 6.04, 11.23], "W89": [3.97, 7.59, 3.51], "W91": [7.23, 8.53, 9.42], "W92": [13.79, 7.09, 7.23], "W94": [5.6, 5.07, 1.28], "W98": [0.91, 5.44, 3.19], "W100": [16.05, 5.49, 3.76], "W102": [6.84, 7.81, 5.81], "W103": [11.32, 5.75, 2.51], "W104": [9.27, 7.25, 14.39], "Cu109": [7.96, 4.14, 6.29]}}, {"charge": "+2", "unpaired_electrons": 1, "carriers": "on or beside the defect", "lowest_of_the_charges_tried_at_fermi_levels": "above 0.65 eV and below 2.34 eV", "formation_energy_in_r2scan_ev": -3.72, "correction_included_in_hse06_ev": 0.57, "bonds_of_the_added_Cu": "O at 1.83, O at 1.84, O at 1.86 Å", "atoms_with_most_spin": [{"atom": "Cu109", "spin": 0.78}], "other_minima": [{"uncorrected_energy_over_this_in_hse06_ev": 0.31, "unpaired_electrons": 1}], "unpaired_electrons_tried_in_either_method": [1], "starts": {"HSE06": 2, "r²SCAN": 13}, "largest_force_ev_per_angstrom": 0.034, "relaxed_positions_of_atoms_that_moved_over_0.15_angstrom": {"O1": [8.59, 12.05, 15.09], "O3": [5.58, 3.83, 6.17], "O4": [2.76, 10.67, 3.06], "O6": [4.65, 9.65, 12.55], "O9": [9.92, 5.2, 6.64], "O12": [4.93, 4.85, 12.6], "O14": [7.72, 2.98, 4.97], "O15": [4.15, 8.71, 2.14], "O18": [10.1, 7.87, 7.5], "O19": [7.63, 3.93, 7.75], "O21": [10.52, 11.25, 4.36], "O26": [10.65, 8.47, 5.01], "O30": [8.41, 6.99, 5.49], "O32": [10.46, 10.67, 8.23], "O37": [4.09, 6.44, 10.44], "O39": [5.92, 3.71, 3.0], "O46": [9.02, 9.33, 15.4], "O47": [13.47, 12.38, 14.04], "O53": [6.01, 4.48, 9.99], "O54": [5.54, 2.22, 8.41], "O58": [11.63, 9.24, 10.46], "O61": [1.84, 9.39, 0.7], "O72": [2.27, 5.05, 13.43], "O80": [12.15, 6.64, 6.47], "O81": [5.02, 5.82, 15.03], "W84": [6.2, 9.05, 12.8], "W85": [5.92, 3.84, 8.2], "W88": [10.34, 6.81, 6.02], "W89": [3.97, 7.56, 3.52], "W91": [7.24, 8.52, 9.42], "W92": [13.8, 7.21, 7.22], "W98": [0.93, 5.43, 3.14], "W99": [10.65, 9.12, 8.85], "W101": [10.91, 9.75, 3.72], "W102": [6.82, 7.82, 5.84], "W103": [11.3, 5.79, 2.59], "W106": [12.82, 11.13, 14.94], "Cu109": [8.7, 3.9, 6.23]}}, {"charge": "+1", "unpaired_electrons": 0, "carriers": "on or beside the defect", "lowest_of_the_charges_tried_at_fermi_levels": "above 2.34 eV and below 3.06 eV", "formation_energy_in_r2scan_ev": -2.44, "correction_included_in_hse06_ev": 0.21, "bonds_of_the_added_Cu": "O at 1.89, O at 1.90, O at 2.01 Å", "other_minima": [{"uncorrected_energy_over_this_in_hse06_ev": 0.53, "unpaired_electrons": 2, "carriers": "some trapped elsewhere in the film"}], "unpaired_electrons_tried_in_either_method": [0, 2], "starts": {"HSE06": 3, "r²SCAN": 13}, "largest_force_ev_per_angstrom": 0.035, "relaxed_positions_of_atoms_that_moved_over_0.15_angstrom": {"O3": [5.62, 3.78, 6.22], "O4": [2.77, 10.67, 3.08], "O9": [9.98, 5.15, 6.61], "O12": [4.9, 4.86, 12.63], "O14": [7.73, 2.91, 4.94], "O15": [4.16, 8.71, 2.16], "O17": [4.36, 5.03, 8.01], "O18": [10.09, 7.8, 7.52], "O19": [7.63, 3.9, 7.93], "O21": [10.52, 11.25, 4.37], "O30": [8.42, 7.0, 5.5], "O32": [10.43, 10.6, 8.21], "O37": [4.05, 6.48, 10.48], "O39": [5.93, 3.74, 3.02], "O46": [9.03, 9.32, 15.41], "O47": [13.46, 12.37, 14.04], "O54": [5.59, 2.14, 8.46], "O80": [12.16, 6.64, 6.47], "O81": [5.02, 5.8, 15.06], "W84": [6.2, 9.01, 12.83], "W85": [5.92, 3.78, 8.22], "W88": [10.3, 6.73, 6.01], "W89": [3.98, 7.54, 3.53], "W91": [7.24, 8.51, 9.44], "W98": [0.94, 5.44, 3.12], "W99": [10.63, 9.06, 8.82], "W102": [6.81, 7.83, 5.85], "W103": [11.32, 5.78, 2.58], "W106": [12.81, 11.12, 14.94], "Cu109": [8.79, 3.71, 6.3]}}, {"charge": "0", "unpaired_electrons": 1, "carriers": "some trapped elsewhere in the film", "lowest_of_the_charges_tried_at_fermi_levels": "above 3.06 eV and below 3.42 eV", "formation_energy_in_r2scan_ev": -0.22, "bonds_of_the_added_Cu": "O at 1.89, O at 1.89, O at 2.04 Å", "atoms_with_most_spin": [{"atom": "W88", "spin": 0.54, "from_the_added_atom_angstrom": 3.4, "bonds": "O at 1.72, O at 1.92, O at 1.97, O at 1.99, O at 2.01, O at 2.09 Å"}], "other_minima": [{"uncorrected_energy_over_this_in_hse06_ev": 0.06, "unpaired_electrons": 1}], "unpaired_electrons_tried_in_either_method": [1], "starts": {"HSE06": 3, "r²SCAN": 19}, "largest_force_ev_per_angstrom": 0.023, "relaxed_positions_of_atoms_that_moved_over_0.15_angstrom": {"O1": [8.6, 12.06, 15.09], "O3": [5.61, 3.76, 6.21], "O4": [2.77, 10.67, 3.1], "O9": [10.01, 5.1, 6.57], "O12": [4.92, 4.87, 12.61], "O14": [7.72, 2.89, 4.92], "O15": [4.17, 8.71, 2.18], "O17": [4.35, 5.01, 8.02], "O18": [10.12, 7.87, 7.52], "O19": [7.63, 3.92, 7.9], "O21": [10.54, 11.25, 4.38], "O25": [6.33, 11.62, 1.36], "O32": [10.45, 10.64, 8.19], "O37": [4.07, 6.49, 10.45], "O39": [5.9, 3.71, 3.0], "O42": [0.79, 9.73, 5.08], "O46": [9.02, 9.33, 15.42], "O47": [13.46, 12.37, 14.03], "O54": [5.62, 2.15, 8.47], "O60": [14.42, 9.69, 10.15], "O64": [12.49, 8.69, 8.29], "O72": [2.27, 5.04, 13.44], "O80": [12.18, 6.64, 6.56], "O81": [5.02, 5.81, 15.04], "W84": [6.2, 9.02, 12.84], "W85": [5.93, 3.78, 8.2], "W88": [10.3, 6.71, 6.0], "W89": [3.99, 7.55, 3.56], "W91": [7.3, 8.53, 9.45], "W96": [9.87, 10.82, 15.65], "W98": [0.95, 5.45, 3.13], "W99": [10.66, 9.08, 8.78], "W101": [10.92, 9.74, 3.75], "W102": [6.81, 7.8, 5.87], "W103": [11.33, 5.8, 2.57], "W106": [12.82, 11.12, 14.94], "Cu109": [8.79, 3.7, 6.24]}}, {"charge": "−1", "unpaired_electrons": 2, "carriers": "some trapped elsewhere in the film", "lowest_of_the_charges_tried_at_fermi_levels": "above 3.42 eV", "formation_energy_in_r2scan_ev": 2.31, "correction_included_in_hse06_ev": -0.17, "bonds_of_the_added_Cu": "O at 1.88, O at 1.88, O at 2.06 Å", "atoms_with_most_spin": [{"atom": "W88", "spin": 0.53, "from_the_added_atom_angstrom": 3.3, "bonds": "O at 1.73, O at 1.93, O at 1.96, O at 1.96, O at 2.01, O at 2.09 Å"}, {"atom": "W107", "spin": 0.46, "from_the_added_atom_angstrom": 8.2, "bonds": "O at 1.67, O at 1.90, O at 1.92, O at 1.93, O at 2.02 Å"}, {"atom": "W95", "spin": 0.15, "from_the_added_atom_angstrom": 8.1, "bonds": "O at 1.78, O at 1.84, O at 1.84, O at 1.92, O at 1.95, O at 2.39 Å"}, {"atom": "W103", "spin": 0.12, "from_the_added_atom_angstrom": 4.9, "bonds": "O at 1.80, O at 1.82, O at 1.85, O at 1.95, O at 1.98, O at 2.04 Å"}], "other_minima": [{"uncorrected_energy_over_this_in_hse06_ev": 0.11, "unpaired_electrons": 0}], "unpaired_electrons_tried_in_either_method": [0, 2], "starts": {"HSE06": 5, "r²SCAN": 18}, "largest_force_ev_per_angstrom": 0.018, "relaxed_positions_of_atoms_that_moved_over_0.15_angstrom": {"O3": [5.62, 3.75, 6.22], "O4": [2.72, 10.63, 3.12], "O9": [10.02, 5.1, 6.58], "O14": [7.72, 2.91, 4.9], "O15": [4.19, 8.67, 2.18], "O18": [10.12, 7.87, 7.52], "O19": [7.65, 3.97, 7.9], "O21": [10.51, 11.27, 4.37], "O25": [6.37, 11.63, 1.37], "O32": [10.45, 10.65, 8.15], "O39": [5.89, 3.67, 2.98], "O46": [9.02, 9.32, 15.43], "O47": [13.46, 12.32, 14.02], "O54": [5.68, 2.16, 8.48], "O60": [14.41, 9.72, 10.15], "O61": [1.84, 9.33, 0.65], "O64": [12.49, 8.71, 8.29], "O72": [2.24, 5.01, 13.43], "O80": [12.19, 6.64, 6.57], "O81": [5.02, 5.81, 15.02], "W84": [6.22, 9.04, 12.84], "W85": [5.95, 3.8, 8.2], "W88": [10.31, 6.7, 5.99], "W89": [4.0, 7.55, 3.58], "W91": [7.27, 8.56, 9.44], "W98": [0.93, 5.48, 3.14], "W99": [10.65, 9.1, 8.76], "W102": [6.82, 7.79, 5.88], "W103": [11.34, 5.79, 2.56], "W106": [12.82, 11.07, 14.94], "Cu109": [8.8, 3.73, 6.2]}}]}